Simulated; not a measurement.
{"formula": "Au2TiAl", "space_group": "Fm-3m", "property": "Mössbauer parameters", "of": {"nucleus": "197Au"}, "method": {"name": "r²SCAN", "program": "dft", "known_error": "In our tests on ten salts, and no alloy, its splittings missed the measured ones by 0.4 mm/s on average, and by as much where they were small."}, "notes": ["The parameters are for atoms at rest. They are calculated with harder PAW data than usual. Velocities are for the γ ray of 77.3 keV.", "The line was fitted to shifts from −1.47 to +2.45 mm/s, so one outside that range may be further off.", "The values leave out spin–orbit coupling."], "values": {"sites": {"Au": {"isomer_shift_mm_per_s": null, "quadrupole_splitting_mm_per_s": 0}}}, "structure": {"cell": {"a": 6.412}, "sites": [["Au", "8c", 0.25, 0.25, 0.25], ["Ti", "4a", 0, 0, 0], ["Al", "4b", 0.5, 0.5, 0.5]], "relaxed_in": "r²SCAN", "starting_structure": "a calculated one from the Materials Project"}, "ground_state": {"method": "r²SCAN", "program": "dft", "energy_above_hull_meV_per_atom": 38, "magnetic_order": "none"}, "notes_on_the_results": {"notes": ["At Au the isomer shift comes out as +4.17 mm/s.", "By Löwdin's projections, Au's d orbitals hold 9.59 electrons. These counts move charge from anions to cations, so they compare only between sites with like neighbours, and to about 0.03 electron.", "The isomer shift is against a source in Pt, from the density at the nucleus by a straight line that is fitted to the measured shifts of 12 sites. It misses those by nearly a fifth of their range, so the shift isn't given as a value."]}, "run_times": {"this_property": ["r²SCAN single point with electric field gradients, 2 runs (4 atoms, 800 eV cutoff): 9 s (18×18×18 k-mesh) and 19 s (25×25×25 k-mesh) on 4 vCPUs (AMD EPYC).", "r²SCAN single point (4 atoms, 15×15×15 k-mesh): 7 s on 4 vCPUs (AMD EPYC).", "Together these used 2.3 vCPU-minutes."]}}